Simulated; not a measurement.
{"formula": "MgZnPdF6", "space_group": "P-31c", "property": "electronic permittivity and Born charges", "method": {"name": "HSE06 perturbation theory, with the ions held, on the structure from r²SCAN, in its magnetic order", "program": "dft", "known_error": "In our tests of HSE06 on 15 magnetic insulators, beside four in which it gave no value or didn't finish, the electronic permittivity was typically 6% from the measured one, and no crystal's mean error was much over 10%, except in two compounds of Eu, whose values were 20 and 51% too high, but no tested crystal had a moment on a 4d or 5d metal."}, "notes": ["The indices and the reflectance, at normal incidence, hold well below the gap and above the vibrations, and the polarisability is by Clausius and Mossotti's relation. A single permittivity is a mean over directions, and the single index and the reflectance follow from the mean electronic permittivity. The principal indices are listed lowest first, and the birefringence is their spread.", "Tensors have x along a and y in the plane of a and b, and a Born tensor is that of the atom at its site's listed position, with a row for each direction of the field.", "The structure's stability wasn't tested in HSE06.", "The remaining notes are on the crystal's structure and ground state.", "r²SCAN can choose the wrong magnetic order, or give one to a crystal that really has none."], "caution": "The crystal's structure or ground state is in some doubt; see the notes after the results.", "structure": {"cell": {"a": 5.219, "c": 9.154}, "sites": [["Mg", "2c", "1/3", "2/3", 0.25], ["Zn", "2d", "2/3", "1/3", 0.25], ["Pd", "2b", 0, 0, 0], ["F", "12i", 0.0061, 0.3524, 0.1341]], "relaxed_in": "r²SCAN", "starting_structure": "a calculated one from the Alexandria database"}, "values": {"electronic_permittivity": 2.45, "refractive_index": 1.56, "principal_refractive_indices": [1.559, 1.566, 1.566], "birefringence": 0.008, "reflectance_below_the_gap": 0.048, "electronic_polarisability_Å3_per_formula_unit": 8.38, "electronic_permittivity_tensor": [[2.45, 0, 0], [0, 2.45, 0], [0, 0, 2.43]], "born_charges_e": [{"site": "Mg", "mean": 2.13, "tensor": [[2.18, 0, 0], [0, 2.18, 0], [0, 0, 2.02]]}, {"site": "Zn", "mean": 2.33, "tensor": [[2.37, 0, 0], [0, 2.37, 0], [0, 0, 2.25]]}, {"site": "Pd", "mean": 2.39, "tensor": [[2.38, -0.11, 0], [0.11, 2.38, 0], [0, 0, 2.39]]}, {"site": "F", "mean": -1.14, "tensor": [[-1.14, 0.16, 0.31], [0.16, -1.18, -0.41], [0.31, -0.39, -1.11]]}]}, "ground_state": {"method": "r²SCAN", "program": "dft", "energy_above_hull_meV_per_atom": 30, "magnetic_order": "antiferromagnetic"}, "notes_on_the_results": {"notes": ["The remaining notes are on the crystal's structure and ground state.", "Without a U, the gap in r²SCAN of a compound with moments on an open d shell can be several times too narrow."]}, "run_times": {"this_property": ["HSE06 single point (18 atoms, 32 k-points, spin-polarised): 21 s on 16 vCPUs (AMD EPYC).", "HSE06 DFPT permittivity and Born charges with their ground state (18 atoms, 32 k-points, further k-points of its own for the field's response, spin-polarised): 6.4 min on 32 vCPUs (Intel Xeon).", "Together these used 3.5 vCPU-hours."]}}